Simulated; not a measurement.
{"formula": "KHgI", "space_group": "P4/nmm", "property": "relaxed structure and formation energy", "method": {"name": "r²SCAN+rVV10", "program": "our DFT code"}, "notes": ["A learned potential took the relaxation's first steps, and DFT finished it. No distortion of lower symmetry was looked for, except any that an order of spins or orbitals brings, so the crystal may be unstable against one.", "The values with spin–orbit coupling rest on a further run, with no atom moved. All the others leave it out. In our tests on six compounds, our DFT code and VASP differed by 0.01 eV per atom on average in the coupling's effect on the formation energy.", "The hull is built from a list of measured and predicted phases of these elements, in the same method. Most of those were relaxed by a learned potential and then loosely by DFT, which in a few left the potential's cell as it was.", "The formation energy is relative to bcc K, solid Hg and solid I₂.", "Our list of phases has no other structure of this formula, so none was compared.", "With spin–orbit coupling a gap in r²SCAN+rVV10 is usually too narrow, so it needn't be nearer the real one than the gap without."], "caution": "Some of these results are doubtful; see the notes after them.", "values": {"formation_energy_eV_per_atom": -1.026, "energy_above_hull_meV_per_atom": 103, "cohesive_energy_eV_per_atom": 2.07, "band_gap_eV": 1.02, "gap_is_direct": false, "least_direct_gap_eV": 1.98, "density_g_per_cm3": 5.45, "volume_Å3_per_atom": 37.26, "magnetic_order": "none", "formation_energy_with_spin_orbit_eV_per_atom": -0.994, "band_gap_with_spin_orbit_eV": 0.92, "least_direct_gap_with_spin_orbit_eV": 1.9, "dimensions_of_bonding": 3, "is_polar": false, "nearest_neighbours_Å": {"Hg–Hg": 3.42, "K–I": 3.43}, "neighbours": {"K": "5 I (4 at 3.43 and 1 at 3.50 Å) and 4 Hg at 3.81 Å", "Hg": "4 Hg at 3.42 Å and 4 K at 3.81 Å", "I": "5 K (4 at 3.43 and 1 at 3.50 Å) [IK₅ square pyramid]"}, "lowest_mixture_of_other_formulas": [{"formula": "KI", "space_group": "Fm-3m", "share_of_atoms": 0.667, "formation_energy_eV_per_atom": -1.693, "structure_is_from": "the Materials Project"}, {"formula": "Hg", "share_of_atoms": 0.333}], "energy_above_that_mixture_meV_per_atom": 103}, "structure": {"origin_choice": 2, "cell": {"a": 4.843, "c": 9.531}, "sites": [["K", "2c", 0.25, 0.25, 0.3087], ["Hg", "2a", 0.75, 0.25, 0], ["I", "2c", 0.25, 0.25, 0.676]], "relaxed_in": "r²SCAN+rVV10", "before_relaxation": {"source": "a calculated one from the Alexandria database", "space_group": "P2_1/m", "cell": {"a": 4.969, "b": 4.971, "c": 10.243, "beta": 90.49}, "sites": [["K", "2e", 0.2453, 0.25, 0.3268], ["Hg", "2e", 0.7498, 0.25, 0], ["I", "2e", 0.2544, 0.25, 0.6745]]}}, "notes_on_the_results": {"notes": ["The crystal's relaxation began in space group P2_1/m with 6 atoms in the primitive cell, and ended within 0.03 Å of the higher symmetry of space group P4/nmm.", "The crystal's strongest bonds, judged by their lengths, formed layers before its relaxation, and now form a three-dimensional network. A bond that joins them, K–Hg, has shortened from 4.17 to 3.81 Å.", "No moments survive from a start with parallel spins.", "The band gap is indirect, from Z to M. The least direct gap lies at Z.", "At its size, the gap in r²SCAN+rVV10 is typically 20 to 40% too narrow, by our tests, and can be under half the real one."], "on_the_method": {"known_error": "On compounds with a large volume per atom in our tests, it missed measured formation enthalpies by 0.06 eV per atom and volumes by 1.7% on average. Its competing phases and elements may have used any of our builds. Put on one zero, their energies agreed within 0.13 meV per atom in nine of ten, but about one magnetic run in fifty ended in another state."}}, "run_times": {"relaxation_and_ground_state": ["The learned potential PET-MAD, first guess at the structure, which DFT may not use (6 atoms): 13 s on 4 vCPUs (Intel Xeon).", "Our DFT code, r²SCAN+rVV10 single point, 2 runs (6 atoms): 6 s (24 k-points) and 20 s (40 k-points, spin-polarised) on 4 vCPUs (Intel Xeon).", "Our DFT code, r²SCAN+rVV10 relaxation (6 atoms, 40 k-points, 6 steps): 25 s on 4 vCPUs (Intel Xeon).", "Our DFT code, r²SCAN+rVV10 relaxation (6 atoms, 160 k-points, 4 steps): 9 s on 16 vCPUs (Intel Xeon).", "Our DFT code, r²SCAN+rVV10 single point with band energies, 2 runs (6 atoms, 48 k-points): 12 s (bands at 42 k-points) and 28 s (bands at 92 k-points) on 4 vCPUs (Intel Xeon).", "Our DFT code, r²SCAN+rVV10+SOC single point with band energies, 2 runs (6 atoms, 24 k-points): 11 s (with a search for the band edges over many further k-points) and 12 s (bands at 14 k-points) on 16 vCPUs (Intel Xeon).", "Together these used 15 vCPU-minutes."]}}